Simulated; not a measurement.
{"material": "amorphous Hf₀.₅Zr₀.₅O₁.₄₅N₀.₃₆ on Si", "family": "amorphous insulators on silicon, germanium and other cubic channels", "design": {"channel": "Si", "host": "Zr", "guest": "Hf", "share": 0.5, "nitrogen": 0.2}, "what": "one periodic stack of amorphous Hf₀.₅Zr₀.₅O₁.₄₅N₀.₃₆ and Si(001), with two interfaces", "formula": "Hf20Zr20N18O69Si88", "method": "A stack is periodic, with two abrupt interfaces on Si(001), and has no native oxide, interlayer, hydrogen or fixed charge. The insulator has just enough extra anions to take the electrons of the faces' cut bonds. The insulator was melted and quenched between the faces by the learned potential PET-MAD, with every mass set to 25 u, under restraints that keep the channel whole, its back bonds free of anions, the anions apart and the film unpolarised. Then r²SCAN relaxed it for up to about eight steps at one k-point, with the channel's inner planes held, and lined up the two sides by the potentials at their atoms. The insulator's edges are medians over 6 cells of the glass alone, which PET-MAD quenched and r²SCAN relaxed. They are from PBE0 with 1/ε∞ of exact exchange, in one snapshot of PET-MAD's zero-point and 300 K vibrations. The channel's edges are HSE06's at r²SCAN's lattice, with the valence edge raised as spin–orbit coupling raises r²SCAN's. The code is our DFT code, but for the channel's lattice and spin–orbit shift and the glass's ε∞, which are VASP's.", "check_against_measurements": {"summary": "This method failed its check, against internal photoemission from one group on 12 channels and photoemission from seven groups on silicon. Between channels, a change in the insulator's conduction edge over the channel's valence edge was 0.68 eV off (root mean square), where 0.5 was allowed and predicting no change gives 0.70. A change of insulator was 0.69 eV off for electrons, against 0.64, and 0.87 for holes, against 0.92. Without silica, both were about twice as far off as predicting no change. Against internal photoemission, the conduction edges of insulators other than silica lay 0.5 eV too low on silicon, on average, and 0.5 eV too high on germanium. Barriers for holes were 0.7 eV too high on average, and Al₂O₃'s and HfO₂'s on silicon 0.9 to 2.3 eV too high. Nine of the alloy channels weren't compared, SiGe among them. The channel's gap, which the barrier for electrons subtracts, is unchecked, as are the density, the permittivity and the bonds.", "properties": {}}, "caveats": ["The potential feels no long-range field, and it sets where the ions near the interface end up, and so the interface's dipole. Melting eight pairs again in r²SCAN moved their mean barriers by up to 0.7 eV, and the standard errors leave that out.", "A stack has a gap if r²SCAN gives it over 0.3 eV at its one k-point. The others are averaged in, and the mean is unsound if they are the majority.", "By our own rule, a cell is partly crystallised if its cations' strongest Bragg peak is over half a perfect crystal's. Glassy ones have 0.15 to 0.4 of it, and some lie between.", "The hybrid's gaps of these glasses can miss those of real films by about 2 eV either way. Silica's is 9.9 eV against a measured 8.9 (Afanas'ev and Stesmans, 2000)."], "against_photoemission": "This very pair wasn't compared. In the check's Al₂Hf₂O₇ on Si, the insulator's conduction edge over the channel's valence edge is 0.76 eV below one group's measured value, and the barrier for holes is 1.77 eV above one group's measured value. In the check's HfO₂ on Si, the insulator's conduction edge over the channel's valence edge is 0.65 eV below the median of 3 series of measurements (whose values span 0.1 eV), and the barrier for holes is 1.12 eV above the median of 6 series of measurements (whose values span 0.6 eV). In the check's Hf₀.₇Si₀.₃O₂ on Si, the insulator's conduction edge over the channel's valence edge is 0.37 eV below the median of 2 series of measurements (whose values span 0.5 eV), and the barrier for holes is 1.20 eV above the median of 2 series of measurements (whose values span 0.6 eV). In the check's Hf₀.₉Si₀.₁O₂ on Si, the insulator's conduction edge over the channel's valence edge is 0.25 eV below one group's measured value, and the barrier for holes is 0.63 eV above one group's measured value. In the check's ZrO₂ on Si, the insulator's conduction edge over the channel's valence edge is 0.57 eV below the median of 3 series of measurements (whose values span 1.0 eV), and the barrier for holes is 0.30 eV above the median of 3 series of measurements (whose values span 0.6 eV). Nitrogen moves the valence edge, and this design may miss by another amount.", "this_stack": {"electron_barrier_ev": 1.079, "hole_barrier_ev": 2.111, "r2scan_gap_at_one_k_point_ev": 1.117}, "mean_of_all_stacks": {"electron_barrier_ev": 1.124, "hole_barrier_ev": 2.072, "percent_with_a_gap": 80.0}, "partly_crystallised": false, "strongest_bragg_peak_of_the_cations": 0.335, "mean_atom_of_the_channel_faces": {"bonds_to_insulator_anions": 2.0, "bonds_to_insulator_cations": 0.0, "bonds_along_the_face": 0.0, "share_with_under_four_bonds": 0.0}, "largest_force_left_ev_angstrom": 0.095, "quench_ps": 13.8, "structure_from_learned_potential": {"lattice_angstrom": [[10.88, 0.0, 0.0], [0.0, 10.88, 0.0], [0.0, 0.0, 29.134]], "sites_fractional": [["Si", 0.0272, 0.0369, 0.4634], ["Si", 0.2336, 0.2487, 0.4671], ["Si", 0.9767, 0.4897, 0.4745], ["Si", 0.2748, 0.7666, 0.4683], ["Si", 0.4923, 0.9613, 0.4671], ["Si", 0.7782, 0.2685, 0.4691], ["Si", 0.5551, 0.513, 0.4765], ["Si", 0.7289, 0.7417, 0.4623], ["Si", 0.1205, 0.3869, 0.4224], ["Si", 0.3812, 0.1273, 0.4245], ["Si", 0.1342, 0.8804, 0.4224], ["Si", 0.3864, 0.6134, 0.4277], ["Si", 0.6404, 0.3803, 0.4208], ["Si", 0.8799, 0.1334, 0.4181], ["Si", 0.6218, 0.8711, 0.4137], ["Si", 0.8783, 0.6278, 0.4224], ["Si", 0.0051, 0.2574, 0.3729], ["Si", 0.2553, 0.0042, 0.3744], ["Si", 0.0041, 0.7541, 0.3757], ["Si", 0.2544, 0.5032, 0.3763], ["Si", 0.5052, 0.2545, 0.3759], ["Si", 0.7527, 0.0036, 0.3732], ["Si", 0.4931, 0.7411, 0.3733], ["Si", 0.7568, 0.5053, 0.3729], ["Si", 0.125, 0.125, 0.3268], ["Si", 0.375, 0.375, 0.3268], ["Si", 0.125, 0.625, 0.3268], ["Si", 0.375, 0.875, 0.3268], ["Si", 0.625, 0.125, 0.3268], ["Si", 0.875, 0.375, 0.3268], ["Si", 0.625, 0.625, 0.3268], ["Si", 0.875, 0.875, 0.3268], ["Si", 0.0, 0.0, 0.2801], ["Si", 0.25, 0.25, 0.2801], ["Si", 0.0, 0.5, 0.2801], ["Si", 0.25, 0.75, 0.2801], ["Si", 0.5, 0.0, 0.2801], ["Si", 0.75, 0.25, 0.2801], ["Si", 0.5, 0.5, 0.2801], ["Si", 0.75, 0.75, 0.2801], ["Si", 0.125, 0.375, 0.2334], ["Si", 0.375, 0.125, 0.2334], ["Si", 0.125, 0.875, 0.2334], ["Si", 0.375, 0.625, 0.2334], ["Si", 0.625, 0.375, 0.2334], ["Si", 0.875, 0.125, 0.2334], ["Si", 0.625, 0.875, 0.2334], ["Si", 0.875, 0.625, 0.2334], ["Si", 0.0, 0.25, 0.1867], ["Si", 0.25, 0.0, 0.1867], ["Si", 0.0, 0.75, 0.1867], ["Si", 0.25, 0.5, 0.1867], ["Si", 0.5, 0.25, 0.1867], ["Si", 0.75, 0.0, 0.1867], ["Si", 0.5, 0.75, 0.1867], ["Si", 0.75, 0.5, 0.1867], ["Si", 0.125, 0.125, 0.14], ["Si", 0.375, 0.375, 0.14], ["Si", 0.125, 0.625, 0.14], ["Si", 0.375, 0.875, 0.14], ["Si", 0.625, 0.125, 0.14], ["Si", 0.875, 0.375, 0.14], ["Si", 0.625, 0.625, 0.14], ["Si", 0.875, 0.875, 0.14], ["Si", 0.0006, 0.9998, 0.0913], ["Si", 0.2501, 0.2483, 0.0912], ["Si", 0.0002, 0.498, 0.0936], ["Si", 0.2509, 0.7497, 0.0936], ["Si", 0.498, 0.0008, 0.0942], ["Si", 0.7483, 0.2531, 0.0927], ["Si", 0.5018, 0.499, 0.0905], ["Si", 0.7502, 0.7486, 0.0914], ["Si", 0.1193, 0.3711, 0.0453], ["Si", 0.3754, 0.1193, 0.0443], ["Si", 0.1306, 0.8727, 0.0449], ["Si", 0.3718, 0.626, 0.045], ["Si", 0.6302, 0.3776, 0.0416], ["Si", 0.8718, 0.127, 0.0463], ["Si", 0.6231, 0.8807, 0.0471], ["Si", 0.8746, 0.6163, 0.0451], ["Si", 0.9822, 0.2581, 0.9971], ["Si", 0.2737, 0.9731, 0.9952], ["Si", 0.0175, 0.7284, 0.0027], ["Si", 0.2225, 0.519, 0.0006], ["Si", 0.5182, 0.2289, 0.9995], ["Si", 0.7258, 0.0254, 0.9995], ["Si", 0.4867, 0.7687, 0.0013], ["Si", 0.7827, 0.4744, 0.9918], ["O", 0.4963, 0.0256, 0.8958], ["Zr", 0.6016, 0.1283, 0.857], ["Zr", 0.091, 0.0923, 0.5648], ["O", 0.5888, 0.4122, 0.7679], ["Hf", 0.7857, 0.3772, 0.7584], ["O", 0.4383, 0.4986, 0.6016], ["O", 0.5415, 0.7406, 0.6842], ["N", 0.8126, 0.9778, 0.7666], ["N", 0.3224, 0.2875, 0.6536], ["O", 0.1877, 0.5051, 0.5925], ["N", 0.8922, 0.097, 0.5921], ["O", 0.7662, 0.0415, 0.6712], ["O", 0.1259, 0.0778, 0.6342], ["Hf", 0.9279, 0.5825, 0.823], ["Hf", 0.6186, 0.6415, 0.9014], ["O", 0.286, 0.9838, 0.7222], ["Zr", 0.9925, 0.4277, 0.5814], ["O", 0.5805, 0.0211, 0.7981], ["Zr", 0.3752, 0.6564, 0.8311], ["Zr", 0.6767, 0.1034, 0.738], ["N", 0.1954, 0.4288, 0.7207], ["Zr", 0.8906, 0.1054, 0.819], ["N", 0.6362, 0.6425, 0.4938], ["O", 0.2595, 0.4765, 0.9481], ["O", 0.9696, 0.5904, 0.6168], ["N", 0.2934, 0.7428, 0.6953], ["O", 0.2799, 0.5108, 0.8622], ["Hf", 0.1264, 0.8329, 0.8373], ["O", 0.6237, 0.2779, 0.6293], ["N", 0.0083, 0.6693, 0.7157], ["Hf", 0.2027, 0.078, 0.7721], ["Hf", 0.7019, 0.8655, 0.8088], ["Hf", 0.9395, 0.8447, 0.7404], ["O", 0.9714, 0.328, 0.6491], ["O", 0.7706, 0.8345, 0.505], ["O", 0.2059, 0.7229, 0.5143], ["N", 0.5545, 0.0043, 0.5187], ["N", 0.7466, 0.2185, 0.7983], ["N", 0.0143, 0.5463, 0.5263], ["Hf", 0.5663, 0.5924, 0.7448], ["Zr", 0.1454, 0.5859, 0.9015], ["O", 0.7446, 0.5325, 0.9411], ["Hf", 0.1127, 0.3289, 0.7723], ["N", 0.9575, 0.4358, 0.7777], ["O", 0.6879, 0.2817, 0.8876], ["O", 0.6225, 0.1276, 0.9839], ["Zr", 0.1869, 0.6161, 0.7362], ["Zr", 0.7712, 0.0171, 0.5389], ["Hf", 0.4711, 0.1563, 0.6462], ["N", 0.8844, 0.3634, 0.972], ["O", 0.01, 0.481, 0.8791], ["O", 0.0788, 0.1643, 0.819], ["O", 0.2418, 0.7494, 0.8855], ["O", 0.4736, 0.2726, 0.8503], ["N", 0.4302, 0.1935, 0.5742], ["O", 0.7359, 0.77, 0.8735], ["O", 0.8105, 0.3735, 0.587], ["Zr", 0.5119, 0.2134, 0.5134], ["Zr", 0.8499, 0.3675, 0.8989], ["O", 0.2327, 0.0053, 0.9418], ["O", 0.4443, 0.2805, 0.9556], ["Zr", 0.8083, 0.2291, 0.6371], ["O", 0.2745, 0.7539, 0.6078], ["O", 0.0345, 0.9178, 0.6877], ["O", 0.3831, 0.8668, 0.9753], ["O", 0.5737, 0.7764, 0.7693], ["Zr", 0.1213, 0.6762, 0.5718], ["O", 0.8127, 0.8022, 0.6811], ["Hf", 0.6389, 0.89, 0.6525], ["Zr", 0.6223, 0.428, 0.5862], ["Zr", 0.4175, 0.9632, 0.5698], ["Hf", 0.3631, 0.9102, 0.8986], ["O", 0.1342, 0.6569, 0.8037], ["O", 0.2966, 0.2431, 0.7738], ["O", 0.3601, 0.9915, 0.6373], ["O", 0.9568, 0.7902, 0.9584], ["O", 0.2257, 0.2574, 0.8882], ["O", 0.3247, 0.815, 0.7961], ["Zr", 0.6694, 0.7353, 0.5597], ["Zr", 0.8695, 0.8694, 0.9063], ["O", 0.0045, 0.9634, 0.8718], ["O", 0.1266, 0.2763, 0.5774], ["O", 0.1186, 0.6253, 0.9785], ["O", 0.963, 0.0069, 0.5135], ["O", 0.5769, 0.0259, 0.6113], ["O", 0.2431, 0.0, 0.5526], ["Hf", 0.2045, 0.8944, 0.654], ["O", 0.3076, 0.3122, 0.5094], ["N", 0.7656, 0.8712, 0.5941], ["O", 0.6919, 0.5956, 0.6021], ["O", 0.476, 0.7645, 0.879], ["O", 0.7808, 0.9669, 0.9531], ["O", 0.933, 0.2089, 0.8811], ["O", 0.057, 0.849, 0.6018], ["O", 0.779, 0.2566, 0.7074], ["Hf", 0.6036, 0.4108, 0.8393], ["O", 0.0738, 0.9235, 0.7802], ["O", 0.556, 0.5941, 0.8229], ["O", 0.7634, 0.0044, 0.8585], ["N", 0.7114, 0.1905, 0.5129], ["O", 0.515, 0.4867, 0.8961], ["O", 0.5666, 0.7036, 0.9619], ["O", 0.8849, 0.3687, 0.4858], ["Hf", 0.3129, 0.3592, 0.5833], ["O", 0.5121, 0.2148, 0.7114], ["Zr", 0.8738, 0.6238, 0.6753], ["Hf", 0.3679, 0.3597, 0.9019], ["Hf", 0.1098, 0.1266, 0.8958], ["O", 0.3756, 0.5749, 0.7672], ["O", 0.5161, 0.7902, 0.5961], ["Hf", 0.9109, 0.9414, 0.6334], ["O", 0.467, 0.5148, 0.6912], ["O", 0.1266, 0.1453, 0.4856], ["O", 0.2396, 0.9901, 0.8525], ["O", 0.8487, 0.7395, 0.7917], ["O", 0.0004, 0.7207, 0.8719], ["O", 0.0563, 0.1752, 0.96], ["O", 0.5504, 0.9755, 0.706], ["Hf", 0.4163, 0.8531, 0.7348], ["Hf", 0.4134, 0.6573, 0.6426], ["N", 0.7749, 0.4903, 0.8447], ["Zr", 0.1323, 0.248, 0.6675], ["Zr", 0.3841, 0.3579, 0.7211], ["O", 0.3836, 0.8652, 0.4864], ["N", 0.5482, 0.4099, 0.5217], ["O", 0.7428, 0.542, 0.7186], ["N", 0.0872, 0.1812, 0.7301]]}, "structure_after_r2scan": {"lattice_angstrom": [[10.88, 0.0, 0.0], [0.0, 10.88, 0.0], [0.0, 0.0, 29.134]], "sites_fractional": [["Si", 0.0214, 0.0325, 0.4619], ["Si", 0.2315, 0.2392, 0.4667], ["Si", 0.9715, 0.4827, 0.4756], ["Si", 0.2673, 0.7594, 0.4671], ["Si", 0.4795, 0.9589, 0.4693], ["Si", 0.7741, 0.2623, 0.4681], ["Si", 0.5548, 0.5099, 0.4754], ["Si", 0.7236, 0.7407, 0.4628], ["Si", 0.12, 0.384, 0.4241], ["Si", 0.3765, 0.1214, 0.4233], ["Si", 0.1298, 0.8764, 0.4219], ["Si", 0.3845, 0.6103, 0.4277], ["Si", 0.6393, 0.3785, 0.4201], ["Si", 0.877, 0.131, 0.4168], ["Si", 0.616, 0.8726, 0.4157], ["Si", 0.8752, 0.6257, 0.424], ["Si", 0.0047, 0.2562, 0.3729], ["Si", 0.2513, 0.0004, 0.3736], ["Si", 0.0006, 0.7502, 0.3755], ["Si", 0.2523, 0.5012, 0.3762], ["Si", 0.5034, 0.252, 0.3758], ["Si", 0.7489, 0.0007, 0.3731], ["Si", 0.4919, 0.7405, 0.3735], ["Si", 0.7562, 0.5042, 0.3726], ["Si", 0.125, 0.125, 0.3268], ["Si", 0.375, 0.375, 0.3268], ["Si", 0.125, 0.625, 0.3268], ["Si", 0.375, 0.875, 0.3268], ["Si", 0.625, 0.125, 0.3268], ["Si", 0.875, 0.375, 0.3268], ["Si", 0.625, 0.625, 0.3268], ["Si", 0.875, 0.875, 0.3268], ["Si", 0.0, 0.0, 0.2801], ["Si", 0.25, 0.25, 0.2801], ["Si", 0.0, 0.5, 0.2801], ["Si", 0.25, 0.75, 0.2801], ["Si", 0.5, 0.0, 0.2801], ["Si", 0.75, 0.25, 0.2801], ["Si", 0.5, 0.5, 0.2801], ["Si", 0.75, 0.75, 0.2801], ["Si", 0.125, 0.375, 0.2334], ["Si", 0.375, 0.125, 0.2334], ["Si", 0.125, 0.875, 0.2334], ["Si", 0.375, 0.625, 0.2334], ["Si", 0.625, 0.375, 0.2334], ["Si", 0.875, 0.125, 0.2334], ["Si", 0.625, 0.875, 0.2334], ["Si", 0.875, 0.625, 0.2334], ["Si", 0.0, 0.25, 0.1867], ["Si", 0.25, 0.0, 0.1867], ["Si", 0.0, 0.75, 0.1867], ["Si", 0.25, 0.5, 0.1867], ["Si", 0.5, 0.25, 0.1867], ["Si", 0.75, 0.0, 0.1867], ["Si", 0.5, 0.75, 0.1867], ["Si", 0.75, 0.5, 0.1867], ["Si", 0.125, 0.125, 0.14], ["Si", 0.375, 0.375, 0.14], ["Si", 0.125, 0.625, 0.14], ["Si", 0.375, 0.875, 0.14], ["Si", 0.625, 0.125, 0.14], ["Si", 0.875, 0.375, 0.14], ["Si", 0.625, 0.625, 0.14], ["Si", 0.875, 0.875, 0.14], ["Si", 0.9989, 0.0012, 0.0917], ["Si", 0.2486, 0.2497, 0.0917], ["Si", 0.9991, 0.4988, 0.0935], ["Si", 0.2491, 0.751, 0.0939], ["Si", 0.4972, 0.0015, 0.0947], ["Si", 0.7474, 0.2539, 0.0925], ["Si", 0.5012, 0.4993, 0.0908], ["Si", 0.7495, 0.749, 0.0918], ["Si", 0.1174, 0.3709, 0.045], ["Si", 0.3734, 0.1206, 0.0453], ["Si", 0.1277, 0.8742, 0.0451], ["Si", 0.3692, 0.6259, 0.0457], ["Si", 0.6283, 0.3788, 0.0412], ["Si", 0.8706, 0.1275, 0.046], ["Si", 0.6224, 0.8811, 0.0479], ["Si", 0.8715, 0.6167, 0.045], ["Si", 0.9793, 0.2594, 0.9967], ["Si", 0.2723, 0.9746, 0.9967], ["Si", 0.0149, 0.7289, 0.0034], ["Si", 0.2198, 0.5201, 0.0012], ["Si", 0.5156, 0.2282, 0.0003], ["Si", 0.7228, 0.0258, 0.0004], ["Si", 0.4825, 0.7709, 0.0037], ["Si", 0.7809, 0.4744, 0.9914], ["O", 0.4934, 0.0222, 0.8959], ["Zr", 0.5999, 0.1267, 0.8573], ["Zr", 0.0822, 0.0878, 0.5623], ["O", 0.5715, 0.4035, 0.7682], ["Hf", 0.7808, 0.3678, 0.761], ["O", 0.4338, 0.4898, 0.6023], ["O", 0.5299, 0.7241, 0.6852], ["N", 0.8059, 0.9708, 0.7677], ["N", 0.3122, 0.2746, 0.6544], ["O", 0.1906, 0.5083, 0.5957], ["N", 0.8828, 0.0819, 0.5915], ["O", 0.757, 0.0288, 0.6714], ["O", 0.1065, 0.0665, 0.6329], ["Hf", 0.9247, 0.576, 0.8209], ["Hf", 0.6092, 0.6409, 0.9042], ["O", 0.2754, 0.9667, 0.7206], ["Zr", 0.9773, 0.4177, 0.5836], ["O", 0.5749, 0.0155, 0.7995], ["Zr", 0.3652, 0.664, 0.8318], ["Zr", 0.6668, 0.0917, 0.739], ["N", 0.2058, 0.4256, 0.7291], ["Zr", 0.8861, 0.0973, 0.8191], ["N", 0.6329, 0.6399, 0.4933], ["O", 0.2568, 0.4776, 0.9487], ["O", 0.9629, 0.5768, 0.6195], ["N", 0.2757, 0.7329, 0.6899], ["O", 0.2784, 0.5137, 0.863], ["Hf", 0.1194, 0.8342, 0.839], ["O", 0.6291, 0.2603, 0.6354], ["N", 0.9954, 0.6574, 0.7208], ["Hf", 0.205, 0.0634, 0.7731], ["Hf", 0.6954, 0.8596, 0.8104], ["Hf", 0.9305, 0.8386, 0.7411], ["O", 0.9683, 0.3181, 0.651], ["O", 0.7674, 0.8295, 0.5064], ["O", 0.1962, 0.7123, 0.5123], ["N", 0.53, 0.0034, 0.5223], ["N", 0.737, 0.2086, 0.8001], ["N", 0.0055, 0.538, 0.5287], ["Hf", 0.5599, 0.5864, 0.745], ["Zr", 0.1403, 0.5864, 0.9018], ["O", 0.7412, 0.5338, 0.9409], ["Hf", 0.1115, 0.3159, 0.7749], ["N", 0.9549, 0.4216, 0.7776], ["O", 0.6842, 0.2811, 0.8883], ["O", 0.6201, 0.1279, 0.984], ["Zr", 0.1788, 0.6105, 0.736], ["Zr", 0.7641, 0.0076, 0.5388], ["Hf", 0.4673, 0.1467, 0.6441], ["N", 0.8817, 0.3643, 0.9714], ["O", 0.0048, 0.4811, 0.8781], ["O", 0.0762, 0.1562, 0.8192], ["O", 0.2353, 0.7508, 0.8874], ["O", 0.4685, 0.2701, 0.8524], ["N", 0.4589, 0.2355, 0.5794], ["O", 0.7282, 0.7648, 0.8754], ["O", 0.8042, 0.354, 0.5881], ["Zr", 0.5046, 0.208, 0.5146], ["Zr", 0.847, 0.3649, 0.898], ["O", 0.2318, 0.0092, 0.9436], ["O", 0.4385, 0.2785, 0.9569], ["Zr", 0.8056, 0.214, 0.6405], ["O", 0.2831, 0.7643, 0.6014], ["O", 0.026, 0.9057, 0.688], ["O", 0.3808, 0.8689, 0.977], ["O", 0.5754, 0.7706, 0.77], ["Zr", 0.1148, 0.6656, 0.5708], ["O", 0.8037, 0.7903, 0.6831], ["Hf", 0.6303, 0.8759, 0.6541], ["Zr", 0.6078, 0.4017, 0.5866], ["Zr", 0.4004, 0.9223, 0.572], ["Hf", 0.3573, 0.9119, 0.8995], ["O", 0.1424, 0.6578, 0.8048], ["O", 0.2985, 0.224, 0.7744], ["O", 0.3437, 0.991, 0.6344], ["O", 0.9547, 0.7876, 0.9583], ["O", 0.2184, 0.2623, 0.8879], ["O", 0.3195, 0.8371, 0.8012], ["Zr", 0.6732, 0.7123, 0.5617], ["Zr", 0.8632, 0.8663, 0.907], ["O", 0.9971, 0.9623, 0.873], ["O", 0.1185, 0.2717, 0.5777], ["O", 0.1158, 0.6252, 0.9795], ["O", 0.9563, 0.0023, 0.512], ["O", 0.5578, 0.0039, 0.6114], ["O", 0.2371, 0.0002, 0.5529], ["Hf", 0.1963, 0.8859, 0.6541], ["O", 0.3049, 0.2902, 0.512], ["N", 0.7588, 0.8556, 0.5955], ["O", 0.6862, 0.5713, 0.6033], ["O", 0.4689, 0.7623, 0.8798], ["O", 0.7782, 0.9651, 0.9543], ["O", 0.9292, 0.208, 0.8805], ["O", 0.0503, 0.8308, 0.6031], ["O", 0.7778, 0.2434, 0.7109], ["Hf", 0.595, 0.4082, 0.8396], ["O", 0.0646, 0.918, 0.7812], ["O", 0.5387, 0.5851, 0.8222], ["O", 0.7596, 1.0, 0.8597], ["N", 0.7047, 0.1761, 0.5095], ["O", 0.5126, 0.4839, 0.8979], ["O", 0.5604, 0.7049, 0.9638], ["O", 0.8792, 0.3622, 0.4872], ["Hf", 0.3046, 0.354, 0.5858], ["O", 0.508, 0.1971, 0.7103], ["Zr", 0.8652, 0.6123, 0.6776], ["Hf", 0.3636, 0.3593, 0.9034], ["Hf", 0.1063, 0.1273, 0.8956], ["O", 0.3745, 0.6342, 0.7623], ["O", 0.5176, 0.7662, 0.5975], ["Hf", 0.904, 0.9267, 0.6326], ["O", 0.454, 0.5022, 0.6946], ["O", 0.1202, 0.1402, 0.4845], ["O", 0.2292, 0.9935, 0.8559], ["O", 0.8426, 0.7364, 0.794], ["O", 0.9958, 0.7172, 0.8711], ["O", 0.0527, 0.1765, 0.9597], ["O", 0.5407, 0.9566, 0.7079], ["Hf", 0.4045, 0.8316, 0.7366], ["Hf", 0.4038, 0.6459, 0.6415], ["N", 0.7714, 0.4804, 0.8394], ["Zr", 0.1247, 0.2279, 0.6674], ["Zr", 0.3841, 0.3395, 0.7215], ["O", 0.3748, 0.856, 0.4874], ["N", 0.5531, 0.4047, 0.519], ["O", 0.7368, 0.5316, 0.7213], ["N", 0.0871, 0.1712, 0.7312]]}, "definitions": "The barrier for holes is the channel's valence edge less the insulator's, and that for electrons is the insulator's conduction edge less the channel's. By our own rule, the glass's valence edge passes over one filled level for every 20 anions, which in oxides usually puts it 0.2 to 0.7 eV under the highest, and with nitrogen can put it further. Its conduction edge passes over up to as many empty levels that are spread over fewer than ten atoms.", "run_times": ["r²SCAN and HSE06 on the channel's crystal in our DFT code (8 atoms): 26 s on 16 vCPUs (Intel Xeon).", "melt, quench and vibrations of the glass with PET-MAD, 6 runs (101 atoms): 2,020 to 2,096 s each on 4 vCPUs (AMD EPYC).", "r²SCAN relaxation of the glass in our DFT code, 6 runs (101 atoms): 279 to 682 s each on 16 vCPUs (AMD EPYC, Intel Xeon).", "levels of the glass in our DFT code, once with HSE06 and twice with dielectric-dependent PBE0, 6 runs (101 atoms): 320 to 596 s each on 16 vCPUs (AMD EPYC, Intel Xeon).", "melt and quench of the insulator on the channel with PET-MAD, 10 runs (215 atoms): 489 to 1,120 s each on 16 vCPUs (AMD EPYC, Intel Xeon).", "r²SCAN relaxation of the stack in our DFT code, 10 runs (215 atoms): 120 to 419 s each on 16 vCPUs (AMD EPYC)."]}